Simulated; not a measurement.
{"formula": "CsRbHI3", "space_group": "Cmcm", "property": "orbital make-up of the electronic states", "method": {"name": "r²SCAN+rVV10, with Löwdin's projections of the states", "program": "our DFT code", "known_error": "In our tests on 61 crystals, our DFT code and VASP agreed within 0.05 eV on a centre and 1 point on a share nine times in ten, but another choice of orbitals often changes a share by 10 to 60% of itself, and typically moves a centre by 0.1 eV, or by 0.3 for an early metal's d and 0.7 for a metal's p."}, "notes": ["Our DFT code projects the states on free atoms' orbitals, made orthogonal by Löwdin's method, and our own script averages over energy, so counts and shares are approximate.", "A shell's centre is the mean energy of the middle 80% of its filled states, over all its element's atoms, and its marks are the means around their 10% and 90% points. Its count includes its share of the bonds, so a formally empty shell has one too.", "Energies are from the valence-band top, and states are counted down to −12 eV, or −17 for Cs 5p, Rb 4p and I 5p. A shell may have gaps between its marks, so its centre is a mean and needn't be a level. Weight in a distant band can pull a mark far out, and the centre too.", "The shares of the highest filled and the lowest empty state are means over any states that are degenerate with them. Those within 0.3 eV can differ, since a flatter band nearby can outweigh that state.", "The empty d shell of Cs isn't projected on, so the other atoms' shares take in part of that weight.", "These states are calculated without spin–orbit coupling, which would split Cs 5p, I 5p and Rb 4p.", "The remaining notes are on the crystal's structure and ground state.", "The gap of a halide in r²SCAN+rVV10 is typically 25 to 35% too narrow, by our tests.", "With spin–orbit coupling a gap in r²SCAN+rVV10 is usually too narrow, so it needn't be nearer the real one than the gap without."], "caution": "Some of these results are doubtful; see the notes after them.", "structure": {"cell": {"a": 5.38, "b": 18.197, "c": 11.376}, "sites": [["Cs", "4c", 0, 0.2546, 0.25], ["Rb", "4a", 0, 0, 0], ["H", "4c", 0, 0.6323, 0.25], ["I", "4c", 0, 0.8915, 0.25], ["I", "8f", 0, 0.3653, 0.5811]], "relaxed_in": "r²SCAN+rVV10", "starting_structure": "a calculated one from the Alexandria database"}, "values": {"filled_shells": {"Cs 5p": {"electrons_per_atom": 6.0, "centre_eV": -7.32, "lower_mark_eV": -7.4, "upper_mark_eV": -7.3}, "Rb 4p": {"electrons_per_atom": 6.0, "centre_eV": -9.79, "lower_mark_eV": -10.0, "upper_mark_eV": -9.6}, "H 1s": {"electrons_per_atom": 0.7, "centre_eV": -4.71, "lower_mark_eV": -4.8, "upper_mark_eV": -4.7}, "I 5p": {"electrons_per_atom": 5.5, "centre_eV": -0.93, "lower_mark_eV": -2.6, "upper_mark_eV": -0.2}}, "shares_within_0.3_eV_of_the_valence_band_top_percent": {"I 5p": 97, "the rest": 3}, "shares_within_0.3_eV_of_the_conduction_band_bottom_percent": {"H 1s": 32, "I 5p": 26, "the rest": 42}, "shares_of_the_highest_filled_state_percent": {"I 5p": 98, "the rest": 2}, "shares_of_the_lowest_empty_state_percent": {"H 1s": 33, "I 5p": 23, "the rest": 44}}, "ground_state": {"method": "r²SCAN+rVV10", "program": "our DFT code", "energy_above_hull_meV_per_atom": 69, "magnetic_order": "none"}, "notes_on_the_results": {"notes": ["The highest energy at which Cs 5p holds most of the states is −7.22 eV, and the next band begins 2.45 eV above that. The highest energy at which Rb 4p holds most of the states is −9.47 eV, and the next band begins 2.10 eV above that.", "The rest of the states lies in shells that aren't named, such as most elements' outer s, or in no orbital, as between the atoms. At the conduction-band bottom it is so large that the named shells are a poor description. Most metals' empty p shells aren't projected on, so their neighbours' counts and shares take in part of that weight."]}, "run_times": {"this_property": ["Our DFT code, r²SCAN+rVV10 single point with density of states (12 atoms, 75 k-points, 605-point k-mesh for the density of states): 90 s on 16 vCPUs (Intel Xeon)."]}}